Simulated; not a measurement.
{"formula": "Ba4Zn", "space_group": "Pm-3m", "property": "electric field gradients and quadrupole couplings", "method": {"name": "r²SCAN", "program": "dft", "known_error": "These runs use the DFT code's usual PAW data, as the ground state did."}, "notes": ["The gradients are for atoms at rest. Vzz is the tensor's principal value of largest size. A coupling is the size of eQVzz/h, for the isotope's tabulated quadrupole moment Q (Stone, IAEA, INDC(NDS)-0833, 2021). A site's number counts its element's sites in the structure's order.", "The gradients are those of the magnetic state, whose order, uneven filling of the orbitals or slight distortion can give a site a gradient or an asymmetry that the structure's symmetry forbids. Where it makes a site's atoms differ, the largest is given. An NQR line leaves out the hyperfine field of that order, which would split it.", "The remaining notes are on the crystal's structure and ground state.", "r²SCAN can give a metal moments that are too large, or that the real one lacks, and can choose the wrong order."], "structure": {"cell": {"a": 6.675}, "sites": [["Ba", "1a", 0, 0, 0], ["Ba", "3c", 0, 0.5, 0.5], ["Zn", "1b", 0.5, 0.5, 0.5]], "relaxed_in": "r²SCAN", "starting_structure": "a calculated one from the Alexandria database"}, "values": {"sites": {"Ba1": {"Vzz_1e21_V_per_m2": 0.0}, "Ba2": {"Vzz_1e21_V_per_m2": -9.9, "asymmetry": 0.0, "Vzz_axis": "along ⟨100⟩ (towards a neighbouring Zn)", "isotope": "137Ba", "quadrupole_coupling_size_MHz": 56.5, "highest_NQR_line_MHz": 28.2}, "Zn": {"Vzz_1e21_V_per_m2": 0.0}}}, "ground_state": {"method": "r²SCAN", "program": "dft", "energy_above_hull_meV_per_atom": null, "magnetic_order": "ferromagnetic"}, "notes_on_the_results": {"notes": ["The remaining notes are on the crystal's structure and ground state.", "We don't give the energy above the hull, which is in doubt."]}, "run_times": {"this_property": ["r²SCAN single point with electric field gradients (5 atoms, 1,372 k-points, spin-polarised): 2.8 min on 4 vCPUs (Intel Xeon).", "r²SCAN single point with electric field gradients on a coarser k-mesh as a check (5 atoms, 686 k-points, spin-polarised): 56 s on 4 vCPUs (Intel Xeon).", "Together these used 15 vCPU-minutes."]}}